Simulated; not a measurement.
{"formula": "SrHgZn2F8", "space_group": "I-4", "property": "orbital make-up of the electronic states", "method": {"name": "r²SCAN, with Löwdin's projections of the states", "program": "our DFT code", "known_error": "In our tests on 61 crystals, our DFT code and VASP agreed within 0.05 eV on a centre and 1 point on a share nine times in ten, but another choice of orbitals often changes a share by 10 to 60% of itself, and typically moves a centre by 0.1 eV, or by 0.3 for an early metal's d and 0.7 for a metal's p."}, "notes": ["Our DFT code projects the states on free atoms' orbitals, made orthogonal by Löwdin's method, and our own script averages over energy, so counts and shares are approximate.", "A shell's centre is the mean energy of the middle 80% of its filled states, over all its element's atoms, and its marks are the means around their 10% and 90% points. Its count includes its share of the bonds, so a formally empty shell has one too.", "What a shell has below the lowest energy that is counted, as in the 2s bands of N, O and F, is left out, so its count can be short.", "In our tests against measurement (in arXiv:1505.05245 and arXiv:2007.11150), r²SCAN put the d states of Zn and Cd 1.6 to 3.2 eV too high.", "Energies are from the valence-band top, and states are counted down to −12 eV, or −17 for Hg 5d and Zn 3d. A shell may have gaps between its marks, so its centre is a mean and needn't be a level. Weight in a distant band can pull a mark far out, and the centre too.", "The shares of the highest filled and the lowest empty state are means over any states that are degenerate with them. Those within 0.3 eV can differ, since a flatter band nearby can outweigh that state.", "The empty d shell of Sr is projected on for the shares, and not for the counts.", "The d shell of Sr is wide enough to take in part of the neighbours' states, so its weight in the filled states can be too high.", "These states are calculated without spin–orbit coupling, which would split Hg 5d.", "The remaining notes are on the crystal's structure and ground state.", "The gap of a halide in r²SCAN is typically 25 to 35% too narrow, by our tests.", "With spin–orbit coupling a gap in r²SCAN is usually too narrow, so it needn't be nearer the real one than the gap without."], "caution": "Some of these results are doubtful; see the notes after them.", "values": {"filled_shells": {"Hg 5d": {"electrons_per_atom": 9.9, "centre_eV": -3.13, "lower_mark_eV": -4.5, "upper_mark_eV": -0.6}, "Zn 3d": {"electrons_per_atom": 9.9, "centre_eV": -2.63, "lower_mark_eV": -4.1, "upper_mark_eV": -0.5}, "F 2p": {"electrons_per_atom": 5.8, "centre_eV": -1.96, "lower_mark_eV": -4.1, "upper_mark_eV": -0.5}}, "shares_within_0.3_eV_of_the_valence_band_top_percent": {"F 2p": 63, "Zn 3d": 22, "Hg 5d": 14, "the rest": 1}, "shares_within_0.3_eV_of_the_conduction_band_bottom_percent": {"F 2p": 11, "the rest": 89}, "shares_of_the_highest_filled_state_percent": {"F 2p": 63, "Zn 3d": 21, "Hg 5d": 16, "the rest": 1}, "shares_of_the_lowest_empty_state_percent": {"F 2p": 8, "the rest": 92}}, "structure": {"cell": {"a": 5.381, "c": 11.344}, "sites": [["Sr", "2a", 0, 0, 0], ["Hg", "2c", 0, 0.5, 0.25], ["Zn", "2b", 0, 0, 0.5], ["Zn", "2d", 0, 0.5, 0.75], ["F", "8g", 0.1678, 0.2528, 0.4103], ["F", "8g", 0.1796, 0.7505, 0.8359]], "relaxed_in": "r²SCAN", "starting_structure": "a calculated one from the Alexandria database"}, "ground_state": {"method": "r²SCAN", "program": "our DFT code", "energy_above_hull_meV_per_atom": 27, "magnetic_order": "none"}, "notes_on_the_results": {"notes": ["The rest of the states lies in shells that aren't named, such as most elements' outer s, or in no orbital, as between the atoms. At the conduction-band bottom it is so large that the named shells are a poor description. Most metals' empty p shells aren't projected on, so their neighbours' counts and shares take in part of that weight."]}, "run_times": {"this_property": ["Our DFT code, r²SCAN single point with density of states, 2 runs (12 atoms, 5×5×5 k-mesh, 12×12×12 k-mesh for the density of states): 41 to 44 s each on 16 vCPUs (Intel Xeon).", "Of these, the runs added for the analysis of the shells (methods run: r²SCAN) used 12 vCPU-minutes.", "Of these, the runs added for the analysis of the band edges (methods run: r²SCAN) used 11 vCPU-minutes.", "A calculation may also rest on runs that weren't added for it."]}}